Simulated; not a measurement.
{"formula": "C6H4N4O3Zn", "space_group": "P2_1/c", "property": "one free layer's structure and bands, and the energy to peel it off the crystal", "method": {"name": "r²SCAN+rVV10, with HSE06 for the gap that is marked so", "program": "dft", "known_error": "In our tests its exfoliation energies lay within the wide scatter of measurements for three crystals and 35% under the one measurement for a fourth, the gaps of 11 monolayers were on average a fifth narrower than tunnelling spectra give on a substrate (which itself narrows them), and the ionisation energies of three dichalcogenides were within 0.15 eV of the usual values on a substrate, so that with the narrow gaps their affinities came out 0.4 to 0.6 eV too large, while wide-gap BN's ionisation energy was 1.5 eV too small. Those tests were all without HSE06."}, "notes": ["Energies are for each Å² that the layer has in the crystal.", "X lies along the layer's a, and Y along its b.", "The layer's values leave out spin–orbit coupling.", "The shortest contact between the crystal's layers is H–H.", "The layer was relaxed with about 14 Å of vacuum between its images, keeping its symmetry, and wasn't tested for distortions or unstable vibrations. Its cell is converged to about 0.3% by its stress, with any steps made between relaxations in fixed cells.", "The space group and the ground state are the bulk crystal's, as are the sizes of the errors in the later notes, though their warnings about the method hold for the layer too.", "The remaining notes are on the crystal's structure and ground state.", "r²SCAN makes azides too stable beside N₂. So an azide can seem stable though the real one would release energy by giving off N₂.", "The gap in r²SCAN+rVV10 is typically 20 to 30% too narrow, by our tests."], "caution": "Some of these results are doubtful; see the notes after them.", "values": {"exfoliation_energy_meV_per_Å2": 18.4, "exfoliation_energy_meV_per_atom": 24, "layer_band_gap_eV": 3.23, "layer_gap_is_direct": null, "layer_least_direct_gap_eV": 3.25, "layer_least_direct_gap_at": "a point 0.7 of the way from Γ to X", "layer_band_gap_hse06_eV": 4.17, "layer_ionisation_energy_eV": 6.04, "layer_electron_affinity_eV": 2.81, "layer_magnetic_order": "none", "layer_thickness_between_outermost_nuclei_Å": 8.21, "layer_strain_when_freed_percent": {"least": -3.5, "greatest": -0.5}, "layer_spacing_in_the_crystal_Å": 7.92, "shortest_contact_between_layers_Å": 2.3}, "structure": {"free_layer": {"layer_group_in_its_standard_setting": "p2_1/b11", "cell": {"a": 5.826, "b": 15.423, "gamma": 90.0}, "columns": ["element", "x", "y", "height_Å"], "atoms": [["Zn", 0.1137, 0.2208, -0.662], ["Zn", 0.3863, 0.7208, -0.662], ["Zn", 0.6137, 0.2792, 0.662], ["Zn", 0.8863, 0.7792, 0.662], ["C", 0.0578, 0.5768, -3.398], ["C", 0.4422, 0.0768, -3.398], ["C", 0.6199, 0.1348, -3.254], ["C", 0.8801, 0.6348, -3.254], ["C", 0.0612, 0.5014, -2.642], ["C", 0.4388, 0.0014, -2.642], ["C", 0.6156, 0.9869, -1.735], ["C", 0.8844, 0.4869, -1.735], ["C", 0.7104, 0.5473, -1.597], ["C", 0.7896, 0.0473, -1.597], ["C", 0.626, 0.9039, -0.947], ["C", 0.874, 0.4039, -0.947], ["C", 0.126, 0.5961, 0.947], ["C", 0.374, 0.0961, 0.947], ["C", 0.2104, 0.9527, 1.597], ["C", 0.2896, 0.4527, 1.597], ["C", 0.1156, 0.5131, 1.735], ["C", 0.3844, 0.0131, 1.735], ["C", 0.5612, 0.9986, 2.642], ["C", 0.9388, 0.4986, 2.642], ["C", 0.1199, 0.3652, 3.254], ["C", 0.3801, 0.8652, 3.254], ["C", 0.5578, 0.9233, 3.398], ["C", 0.9422, 0.4232, 3.398], ["O", 0.5425, 0.6767, -2.295], ["O", 0.9575, 0.1767, -2.295], ["O", 0.0144, 0.3463, -1.272], ["O", 0.4856, 0.8463, -1.272], ["O", 0.7218, 0.3987, -0.049], ["O", 0.7782, 0.8987, -0.049], ["O", 0.2218, 0.1013, 0.049], ["O", 0.2782, 0.6013, 0.049], ["O", 0.5144, 0.1537, 1.272], ["O", 0.9856, 0.6537, 1.272], ["O", 0.0425, 0.8233, 2.295], ["O", 0.4575, 0.3233, 2.295], ["N", 0.5035, 0.3498, -2.942], ["N", 0.9965, 0.8498, -2.942], ["N", 0.7103, 0.6195, -2.361], ["N", 0.7897, 0.1195, -2.361], ["N", 0.0312, 0.8078, -2.024], ["N", 0.4688, 0.3078, -2.024], ["N", 0.0622, 0.7611, -1.069], ["N", 0.4378, 0.2611, -1.069], ["N", 0.5622, 0.7389, 1.069], ["N", 0.9378, 0.2389, 1.069], ["N", 0.5312, 0.6922, 2.024], ["N", 0.9688, 0.1922, 2.024], ["N", 0.2103, 0.8805, 2.361], ["N", 0.2897, 0.3805, 2.361], ["N", 0.0035, 0.1502, 2.942], ["N", 0.4965, 0.6502, 2.942], ["H", 0.1929, 0.5916, -4.103], ["H", 0.3071, 0.0916, -4.103], ["H", 0.6379, 0.1949, -3.799], ["H", 0.8621, 0.6949, -3.799], ["H", 0.1962, 0.4538, -2.749], ["H", 0.3038, 0.9537, -2.749], ["H", 0.5662, 0.5406, -0.924], ["H", 0.9338, 0.0406, -0.924], ["H", 0.0662, 0.9594, 0.924], ["H", 0.4338, 0.4594, 0.924], ["H", 0.6962, 0.0462, 2.749], ["H", 0.8038, 0.5462, 2.749], ["H", 0.1379, 0.3051, 3.799], ["H", 0.3621, 0.8051, 3.799], ["H", 0.6929, 0.9084, 4.103], ["H", 0.8071, 0.4084, 4.103]], "relaxed_in": "r²SCAN+rVV10"}, "bulk_crystal": {"cell": {"a": 8.023, "b": 6.039, "c": 15.501, "beta": 99.05}, "sites": [["Zn", "4e", 0.0827, 0.0982, 0.2287], ["C", "4e", 0.1175, 0.6396, 0.9123], ["C", "4e", 0.1983, 0.7058, 0.5627], ["C", "4e", 0.2103, 0.6235, 0.0042], ["C", "4e", 0.3161, 0.0552, 0.5295], ["C", "4e", 0.397, 0.6174, 0.1684], ["C", "4e", 0.41, 0.0563, 0.6126], ["O", "4e", 0.0068, 0.7109, 0.3964], ["O", "4e", 0.1616, 0.5051, 0.8585], ["O", "4e", 0.2884, 0.5469, 0.699], ["N", "4e", 0.1285, 0.0899, 0.7757], ["N", "4e", 0.2472, 0.0575, 0.8327], ["N", "4e", 0.291, 0.7124, 0.6431], ["N", "4e", 0.3609, 0.022, 0.8852], ["H", "4e", 0.1207, 0.56, 0.5482], ["H", "4e", 0.3265, 0.1884, 0.484], ["H", "4e", 0.4689, 0.63, 0.2333], ["H", "4e", 0.4964, 0.1898, 0.634]], "relaxed_in": "r²SCAN+rVV10", "starting_structure": "a measured one from the Crystallography Open Database"}}, "ground_state": {"method": "r²SCAN+rVV10", "program": "dft", "energy_above_hull_meV_per_atom": 365, "magnetic_order": "none"}, "notes_on_the_results": {"notes": ["The layer's gap comes out indirect, with its valence top at Γ and its conduction bottom at a point 0.7 of the way from Γ to X, but by under 0.1 eV, too little for the method to settle.", "In HSE06, by the DFT code, at the same positions and without spin–orbit coupling, the layer's gap is 4.17 eV, direct or nearly so. The crystal's gap in HSE06 is 4.22 eV."]}, "run_times": {"this_property": ["r²SCAN+rVV10 single point, 14 runs (72 atoms): from 13 s (32 k-points) to 26 s (8 k-points, cell with vacuum) on 16 vCPUs (AMD EPYC), summing to 4.4 min.", "r²SCAN+rVV10 relaxation in a fixed cell, 10 runs (72 atoms): from 36 s (8 k-points, cell with vacuum, 5 steps) to 66 s (8 k-points, cell with vacuum, 9 steps) on 16 vCPUs (AMD EPYC), summing to 8.5 min.", "r²SCAN+rVV10 single point with band energies, 2 runs (72 atoms, 8 k-points, cell with vacuum): 52 s (bands at 25 k-points) and 89 s (bands at 51 k-points) on 16 vCPUs (AMD EPYC).", "HSE06 single point with band energies (72 atoms, 4 k-points, bands at 2 k-points, cell with vacuum): 69 s on 32 vCPUs (AMD EPYC).", "HSE06 single point with band energies (72 atoms, 9 k-points, bands at 4 k-points): 43 s on 16 vCPUs (AMD EPYC).", "Together these used 4.9 vCPU-hours."]}}